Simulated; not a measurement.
{"formula": "YRhIrGe2", "space_group": "P4/nmm", "property": "orbital make-up of the electronic states", "method": {"name": "r²SCAN, with Löwdin's projections of the states", "program": "our DFT code", "known_error": "In our tests on 61 crystals, our DFT code and VASP agreed within 0.05 eV on a centre and 1 point on a share nine times in ten, but another choice of orbitals often changes a share by 10 to 60% of itself, and typically moves a centre by 0.1 eV, or by 0.3 for an early metal's d and 0.7 for a metal's p."}, "notes": ["Our DFT code projects the states on free atoms' orbitals, made orthogonal by Löwdin's method, and our own script averages over energy, so counts and shares are approximate.", "A shell's centre is the mean energy of the middle 80% of its filled states, over all its element's atoms, and its marks are the means around their 10% and 90% points. Its count includes its share of the bonds, so a formally empty shell has one too.", "Energies are from the Fermi level, and states are counted down to −12 eV, or −17 for Y 4d, Ge 4s and Ge 4p. A shell may have gaps between its marks, so its centre is a mean and needn't be a level. Weight in a distant band can pull a mark far out, and the centre too.", "Densities of states are of both spins, and are converged to about 5%, except beside narrow peaks and in dips. Those at the Fermi level are averaged over about 0.1 eV, so beside a steep edge they take in its tail.", "The rest of the states lies in shells that aren't named, such as most elements' outer s, or in no orbital, as between the atoms. Most metals' empty p shells aren't projected on, so their neighbours' counts and shares take in part of that weight.", "The d shell of Y is wide enough to take in part of the neighbours' states, so its weight in the filled states and at the Fermi level can be too high.", "These states are calculated without spin–orbit coupling, which would split Ir 5d."], "values": {"filled_shells": {"Y 4d": {"electrons_per_atom": 2.0, "centre_eV": -2.71, "lower_mark_eV": -8.1, "upper_mark_eV": -0.3}, "Rh 4d": {"electrons_per_atom": 8.4, "centre_eV": -2.97, "lower_mark_eV": -5.2, "upper_mark_eV": -1.2}, "Ir 5d": {"electrons_per_atom": 8.1, "centre_eV": -3.17, "lower_mark_eV": -5.6, "upper_mark_eV": -1.4}, "Ge 4s": {"electrons_per_atom": 1.3, "centre_eV": -9.58, "lower_mark_eV": -11.1, "upper_mark_eV": -4.5}, "Ge 4p": {"electrons_per_atom": 2.8, "centre_eV": -3.97, "lower_mark_eV": -6.6, "upper_mark_eV": -0.8}}, "states_at_the_fermi_level_per_eV_per_atom": 0.52, "mean_states_per_eV_per_atom_in_ranges_from_the_fermi_level": {"−1.5 to 0 eV": 0.53, "−0.3 to 0 eV": 0.55, "0 to 0.3 eV": 0.4, "0 to 1.5 eV": 0.42}, "shares_at_the_fermi_level_percent": {"Y 4d": 29, "Ge 4p": 27, "Rh 4d": 19, "Ir 5d": 14, "Ge 4s": 3, "the rest": 7}, "states_at_the_fermi_level_per_eV_per_atom_of_its_element": {"Y 4d": 0.76, "Rh 4d": 0.5, "Ir 5d": 0.36, "Ge 4s": 0.044, "Ge 4p": 0.35}}, "structure": {"origin_choice": 2, "cell": {"a": 4.186, "c": 10.022}, "sites": [["Y", "2c", 0.25, 0.25, 0.2529], ["Rh", "2c", 0.25, 0.25, 0.6273], ["Ir", "2a", 0.75, 0.25, 0], ["Ge", "2b", 0.75, 0.25, 0.5], ["Ge", "2c", 0.25, 0.25, 0.8664]], "relaxed_in": "r²SCAN", "starting_structure": "a calculated one from the Open Quantum Materials Database"}, "ground_state": {"method": "r²SCAN", "program": "our DFT code", "energy_above_hull_meV_per_atom": 37, "magnetic_order": "none"}, "notes_on_the_results": {"notes": ["Within 1.5 eV of the Fermi level the density of states, per eV and atom and averaged over about 0.1 eV, is highest (0.58) at −1.25 eV. Within 1.5 eV of the Fermi level it is lowest (0.32) at +0.35 eV."]}, "run_times": {"this_property": ["Our DFT code, r²SCAN single point with density of states (10 atoms, 324 k-points, 1,792-point k-mesh for the density of states): 20 s on 16 vCPUs (Intel Xeon)."]}}